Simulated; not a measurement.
{"formula": "K4UO5", "space_group": "P-1", "property": "Seebeck coefficient against doping and temperature", "of": {"carriers": "electrons"}, "method": {"name": "Boltzmann equation at a constant relaxation time, on HSE06's bands with spin–orbit coupling, as our own script fitted them to its levels and r²SCAN's", "program": "The DFT code and BoltzTraP2 26.3.1", "known_error": "In our only tests with gaps over 1 eV in r²SCAN, on three oxides and TiCoSb, whose gaps reach 2.2 eV, it fell short of all 14 measured coefficients, typically by a third. Our checks add no k-points between the lines that a note describes, so a value can occasionally be off by several times what they show, above all where many bands cross near an edge, as in a supercell."}, "notes": ["Each mass is that of one parabolic band with as many electrons and the same conductivity or Seebeck coefficient.", "The values without an axis are for grains of all orientations side by side. In so low a symmetry the axes are the conductivity's principal ones, which are found anew at each doping and temperature.", "While one sign of carrier conducts, the coefficient depends on how the relaxation time changes with energy, and not on its length. The second set of values has scattering in proportion to the density of states, which in doped crystals missed measurements by more, nearly always falling short, and sometimes had the wrong sign.", "The highest power factor is sought among the dopings of 10¹⁷ to 10²¹ per cm³ that give the coefficient the carriers' own sign, and leave the Fermi level within 0.5 eV of the gap.", "Doping only moves the Fermi level in the static crystal's bands, which is crude at 10²¹ per cm³. Phonon drag and polarons are left out, and whether the crystal can be so doped or so heated isn't calculated.", "The remaining notes are on the crystal's structure and ground state.", "Where empty 5f levels set the gap, that in r²SCAN can be far narrower than a hybrid functional's, and we haven't tested it against measurement.", "With spin–orbit coupling a gap in r²SCAN is usually too narrow, so it needn't be nearer the real one than the gap without."], "caution": "Some of these results are doubtful; see the notes after them.", "values": {"net_doping_per_cm3": [1e+18, 1e+19, 1e+20, 1e+21], "seebeck_coefficient_microvolt_per_K": {"300 K": [-744, -546, -346, -135], "600 K": [-761, -563, -363, -156], "900 K": [-777, -579, -380, -175]}, "seebeck_coefficient_with_scattering_by_density_of_states_microvolt_per_K": {"300 K": [-740, -542, -342, -131], "600 K": [-757, -558, -359, -151], "900 K": [-774, -576, -377, -172]}, "seebeck_coefficient_by_axis_microvolt_per_K": {"best conducting": {"300 K": [-743, -545, -345, -132], "600 K": [-756, -557, -358, -148], "900 K": [-769, -570, -371, -164]}, "second": {"300 K": [-746, -547, -348, -137], "600 K": [-767, -568, -369, -162], "900 K": [-782, -584, -385, -180]}, "third": {"300 K": [-751, -552, -353, -145], "600 K": [-786, -587, -388, -186], "900 K": [-815, -617, -418, -219]}}, "conductivity_over_relaxation_time_1e18_per_ohm_m_s": {"300 K": [0.00014, 0.0014, 0.014, 0.12], "600 K": [6.8e-05, 0.00068, 0.0067, 0.057], "900 K": [4.3e-05, 0.00042, 0.0042, 0.037]}, "conductivity_over_relaxation_time_by_axis_1e18_per_ohm_m_s": {"best conducting": {"300 K": [0.00028, 0.0027, 0.027, 0.23], "600 K": [0.00013, 0.0013, 0.012, 0.1], "900 K": [7.7e-05, 0.00076, 0.0075, 0.065]}, "second": {"300 K": [0.00013, 0.0012, 0.012, 0.1], "600 K": [6e-05, 0.0006, 0.0059, 0.051], "900 K": [3.9e-05, 0.00039, 0.0038, 0.034]}, "third": {"300 K": [3.1e-05, 0.00031, 0.0031, 0.026], "600 K": [1.7e-05, 0.00017, 0.0016, 0.015], "900 K": [1.2e-05, 0.00012, 0.0012, 0.011]}}, "fermi_level_above_the_conduction_band_bottom_eV": {"300 K": [-0.21, -0.15, -0.09, -0.02], "600 K": [-0.44, -0.32, -0.2, -0.07], "900 K": [-0.67, -0.49, -0.31, -0.12]}, "conductivity_mass_in_electron_masses": {"300 K": [200, 200, 200, 240], "600 K": [420, 420, 420, 500], "900 K": [660, 660, 670, 770]}, "seebeck_mass_in_electron_masses": {"300 K": [7.0, 7.0, 6.8, 5.3], "600 K": [4.0, 4.0, 3.9, 3.2], "900 K": [3.0, 3.0, 3.0, 2.6]}, "highest_power_factor_over_relaxation_time_1e10_W_per_m_K2_s": {"300 K": 0.27, "600 K": 0.15, "900 K": 0.12}, "doping_at_that_power_factor_per_cm3": {"300 K": 5e+20, "600 K": 6e+20, "900 K": 7e+20}, "seebeck_coefficient_at_that_power_factor_microvolt_per_K": {"300 K": -202, "600 K": -206, "900 K": -207}, "gap_of_these_bands_eV": 3.76}, "structure": {"cell": {"a": 6.451, "b": 6.474, "c": 9.714, "alpha": 108.86, "beta": 101.41, "gamma": 102.36}, "sites": [["K", "1a", 0, 0, 0], ["K", "1f", 0.5, 0, 0.5], ["K", "2i", 0.0008, 0.1979, 0.4031], ["K", "2i", 0.4813, 0.1963, 0.9034], ["K", "2i", 0.4963, 0.6113, 0.6973], ["U", "2i", 0.0055, 0.5949, 0.1963], ["O", "2i", 0.1814, 0.4305, 0.0352], ["O", "2i", 0.198, 0.2554, 0.6931], ["O", "2i", 0.1984, 0.716, 0.8415], ["O", "2i", 0.2068, 0.9077, 0.2362], ["O", "2i", 0.2113, 0.592, 0.3896]], "relaxed_in": "r²SCAN", "starting_structure": "a calculated one from the Materials Project"}, "ground_state": {"method": "r²SCAN", "program": "dft", "energy_above_hull_meV_per_atom": 0, "magnetic_order": "none"}, "notes_on_the_results": {"notes": ["Those differ slightly, which adds to the error of any difference between the runs, and can by itself fail a check.", "The electrons are so heavy that they may hop rather than move in bands, which the calculation assumes.", "The bands are r²SCAN's, corrected by a fit to HSE06's own levels at 38 k-points. Near the edges the fit misses a point that is left out of it by about 4 meV, on average.", "The bands have a gap of 3.76 eV. HSE06 places f bands only roughly, so these results would be unreliable if the narrow f bands of U lay near a band edge, which this calculation doesn't tell.", "Within 0.3 eV of their bottom, the conduction bands have minima at the zone-boundary point k = (0.5, −0.5, 0.5) (one valley) and at the zone-boundary point k = (0.5, −0.5, 0) (one valley, 0.12 eV higher). Here k is in the reciprocal axes of the conventional cell. Valleys with a barrier of under 15 meV between them count as one. Where two bands cross, the interpolation can make the crossing look like a valley.", "The electrons are so heavy that their band is probably the f band of U, so these values are unreliable.", "The sums count the calculated bands' states within 1.2 eV of the band edges, with BoltzTraP2's limit on the Fermi function's argument (fd._FD_XMAX) set to 60. For the second set, our script finds the mean squared velocity at each energy in bins of 0.005 meV, on up to eight randomly shifted k-meshes.", "BoltzTraP2 interpolated the bands from 484 k-points that symmetry leaves distinct, and misses further points near the edges by about 1 meV. The crystal's lattice planes lie up to 8.8 Å apart, so each k-point near a band edge was put on a line of 16 across the zone, at right angles to those planes. As a check, the sums were repeated with lines of half as many, and with a Fourier series that is smoother from one line to the next, each time with other random shifts. That changes the given tables of Seebeck coefficients and conductivities by 1% or less, with a coefficient's size taken as at least 86 μV/K and at most 500.", "The remaining notes are on the crystal's structure and ground state.", "Learned potentials relaxed some other structures of this formula and put them higher, and DFT didn't calculate them, so one may still be lower."]}, "run_times": {"this_property": ["r²SCAN+SOC single point with band energies, 4 runs (20 atoms, 36 k-points): from 28 s (bands at 4 k-points) to 83 s (bands at 62 k-points) on 16 vCPUs (Intel Xeon), summing to 3.4 min.", "Gaussian-process model of a hybrid's correction to the bands, 3 runs: 2 s each on 4 vCPUs (AMD EPYC), summing to 6 s.", "HSE06+SOC single point with band energies, 3 runs (20 atoms, 12 k-points, light settings): from 20 min (bands at 9 k-points) to 25 min (bands at 12 k-points) on 32 vCPUs (Intel Xeon), summing to 67 min.", "r²SCAN+SOC single point with band energies, 5 runs (20 atoms, 36 k-points): from 6.4 min (bands at 86 k-points) to 11 min (bands at 85 k-points) on 16 vCPUs (Intel Xeon), summing to 43 min.", "BoltzTraP2, band interpolation and Boltzmann transport, 3 runs (20 atoms, 18 bands): from 31 s (244 irreducible k-points) to 35 s (484 irreducible k-points) on 4 vCPUs (AMD EPYC), summing to 97 s.", "BoltzTraP2, band interpolation and search for valleys (20 atoms, 18 bands, 62 irreducible k-points): 2 s on 4 vCPUs (AMD EPYC).", "Together these used 48 vCPU-hours."]}}